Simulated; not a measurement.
{"formula": "YNiZnGa2", "space_group": "I-4m2", "property": "orbital make-up of the electronic states", "method": {"name": "r²SCAN, with Löwdin's projections of the states", "program": "our DFT code", "known_error": "In our tests on 61 crystals, our DFT code and VASP agreed within 0.05 eV on a centre and 1 point on a share nine times in ten, but another choice of orbitals often changes a share by 10 to 60% of itself, and typically moves a centre by 0.1 eV, or by 0.3 for an early metal's d and 0.7 for a metal's p."}, "notes": ["Our DFT code projects the states on free atoms' orbitals, made orthogonal by Löwdin's method, and our own script averages over energy, so counts and shares are approximate.", "A shell's centre is the mean energy of the middle 80% of its filled states, over all its element's atoms, and its marks are the means around their 10% and 90% points. Its count includes its share of the bonds, so a formally empty shell has one too.", "In our tests against measurement (in arXiv:1505.05245 and arXiv:2007.11150), r²SCAN put the d states of Zn and Cd 1.6 to 3.2 eV too high.", "Energies are from the Fermi level, and states are counted down to −12 eV, or −17 for Y 4d, Zn 3d, Ga 4s and Ga 4p. A shell may have gaps between its marks, so its centre is a mean and needn't be a level. Weight in a distant band can pull a mark far out, and the centre too.", "Densities of states are of both spins, and are converged to about 5%, except beside narrow peaks and in dips. Those at the Fermi level are averaged over about 0.1 eV, so beside a steep edge they take in its tail.", "The rest of the states lies in shells that aren't named, such as most elements' outer s, or in no orbital, as between the atoms. Most metals' empty p shells aren't projected on, so their neighbours' counts and shares take in part of that weight.", "The d shell of Y is wide enough to take in part of the neighbours' states, so its weight in the filled states and at the Fermi level can be too high."], "values": {"filled_shells": {"Y 4d": {"electrons_per_atom": 2.1, "centre_eV": -2.3, "lower_mark_eV": -7.1, "upper_mark_eV": -0.2}, "Ni 3d": {"electrons_per_atom": 8.9, "centre_eV": -1.63, "lower_mark_eV": -2.6, "upper_mark_eV": -0.7}, "Zn 3d": {"electrons_per_atom": 9.9, "centre_eV": -7.63, "lower_mark_eV": -8.0, "upper_mark_eV": -7.2}, "Ga 4s": {"electrons_per_atom": 1.2, "centre_eV": -6.97, "lower_mark_eV": -9.2, "upper_mark_eV": -2.7}, "Ga 4p": {"electrons_per_atom": 2.7, "centre_eV": -2.87, "lower_mark_eV": -6.9, "upper_mark_eV": -0.6}}, "states_at_the_fermi_level_per_eV_per_atom": 0.57, "mean_states_per_eV_per_atom_in_ranges_from_the_fermi_level": {"−1.5 to 0 eV": 0.9, "−0.3 to 0 eV": 0.61, "0 to 0.3 eV": 0.48, "0 to 1.5 eV": 0.32}, "shares_at_the_fermi_level_percent": {"Y 4d": 32, "Ni 3d": 29, "Ga 4p": 28, "Ga 4s": 3, "Zn 3d": 1, "the rest": 6}, "states_at_the_fermi_level_per_eV_per_atom_of_its_element": {"Y 4d": 0.93, "Ni 3d": 0.82, "Zn 3d": 0.021, "Ga 4s": 0.045, "Ga 4p": 0.4}}, "structure": {"cell": {"a": 4.089, "c": 10.158}, "sites": [["Y", "2a", 0, 0, 0], ["Ni", "2c", 0, 0.5, 0.25], ["Zn", "2d", 0, 0.5, 0.75], ["Ga", "4e", 0, 0, 0.3783]], "relaxed_in": "r²SCAN", "starting_structure": "a calculated one from the Alexandria database"}, "ground_state": {"method": "r²SCAN", "program": "our DFT code", "energy_above_hull_meV_per_atom": 64, "magnetic_order": "none"}, "notes_on_the_results": {"notes": ["Within 1.5 eV of the Fermi level the density of states, per eV and atom and averaged over about 0.1 eV, is highest (1.69) at −1.40 eV. It stays above half of that from −1.58 to −1.27 eV, which reaches beyond those 1.5 eV. Within 1.5 eV of the Fermi level it is lowest (0.16) at +1.40 eV."]}, "run_times": {"this_property": ["Our DFT code, r²SCAN single point with density of states (5 atoms, 9×9×9 k-mesh, 17×17×17 k-mesh for the density of states): 58 s on 4 vCPUs (AMD EPYC)."]}}